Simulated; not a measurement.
{"formula": "TaVSe4", "space_group": "C2/m", "property": "band gap", "method": {"name": "HSE06, without phonons or spin–orbit coupling", "program": "dft", "known_error": "In our tests HSE06 left no gap in two magnets that are measured to have one of about 1 eV or more."}, "notes": ["The calculation keeps the crystal's symmetry, so it could miss a gap that needs orbitals or charges to order, or atoms to pair.", "The remaining notes are on the crystal's structure and ground state.", "Without a U, r²SCAN+rVV10 can turn an insulating sulfide or selenide with moments into a metal, as r²SCAN did GaV₄S₈ in our tests, though most such metals had no gap in HSE06 either.", "r²SCAN+rVV10 can give a metal moments that are too large, or that the real one lacks, and can choose the wrong order."], "structure": {"cell": {"a": 13.8, "b": 3.474, "c": 6.067, "beta": 115.69}, "sites": [["Ta", "2a", 0, 0, 0], ["V", "2d", 0, 0.5, 0.5], ["Se", "4i", 0.125, 0, 0.4605], ["Se", "4i", 0.3721, 0, 0.0441]], "relaxed_in": "r²SCAN+rVV10", "starting_structure": "a calculated one from the Alexandria database"}, "values": {"band_gap_eV": 0.0}, "ground_state": {"method": "r²SCAN+rVV10", "program": "dft", "energy_above_hull_meV_per_atom": 2, "band_gap_eV": 0.0, "band_gap_with_spin_orbit_eV": 0.0, "magnetic_order": "antiferromagnetic"}, "notes_on_the_results": {"notes": ["The valence and conduction bands overlap, by at least 0.44 eV."]}, "run_times": {"this_property": ["HSE06 single point with band energies (12 atoms, 80 k-points, bands at 6 k-points, spin-polarised): 4.5 min on 16 vCPUs (AMD EPYC).", "HSE06 single point with band energies (12 atoms, 80 k-points, bands at 6 k-points, spin-polarised): 1.7 min on 32 vCPUs (AMD EPYC).", "PBEsol+U single point, 7 runs (12 atoms, 15 k-points, spin-polarised): 9 to 16 s each on 4 vCPUs, summing to 84 s.", "PBEsol+U search for the lowest filling of the orbitals (12 atoms, 15 k-points, spin-polarised, light settings): 91 s on 4 vCPUs (Intel Xeon).", "Together these used 2.3 vCPU-hours."]}}